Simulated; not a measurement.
{"formula": "RbMgCl3", "space_group": "P6_3/mmc", "property": "surface energy and band edges", "of": {"face": "(1 0 -1 1)", "terminations": ["Rb (out of RbCl), with RbCl3 at 0.45 Å, RbCl at 0.93 Å and Mg at 1.99 Å beneath it as cut", "Cl (out of RbCl), with Mg at 1.03 Å, 2 Cl at 1.77 Å, Mg at 1.93 Å, RbCl3 at 2.19 Å, Mg at 2.45 Å, 2 Cl at 2.61 Å, Mg at 3.35 Å, RbCl at 4.41 Å and RbCl3 at 4.90 Å beneath it as cut"]}, "method": {"name": "r²SCAN+rVV10 on a slab, with HSE06 for the band edges that are marked so", "program": "dft", "known_error": "In our tests on ten faces, ionisation energies were on average 0.4 eV off in HSE06 and 0.8 in r²SCAN, and up to 1.1 and 1.7 too low (MgO), and seven faces' affinities 0.3 and 0.4 eV off on average, and up to 0.9 and 1.2; the surface energy is untested."}, "notes": ["The band edges are the crystal's own, and leave out the face's states in the gap, which either side may hold.", "The cut shares one plane's atoms unevenly between the two sides, and a face that ends in a whole plane can have very different values.", "The cut breaks 19.3 Rb–Cl (3.52 to 3.62 Å) and 3.2 Mg–Cl (2.46 Å) bonds per nm², for the two new faces together.", "The slab's two sides differ, so its energy and stress are their means, and any pair of numbers is in the order of the terminations.", "The slab is bare and stoichiometric. A learned potential (PET-OMat) chose its cut and starting positions, from which r²SCAN+rVV10 relaxed it, with its middle held. A reconstruction may have been missed.", "The remaining notes are on the crystal's structure and ground state.", "The gap of a halide in r²SCAN+rVV10 is typically 25 to 35% too narrow, by our tests."], "caution": "Some of these results are doubtful; see the notes after them.", "structure": {"cell": {"a": 7.036, "c": 11.773}, "sites": [["Rb", "2a", 0, 0, 0], ["Rb", "2c", "1/3", "2/3", 0.25], ["Mg", "4f", "1/3", "2/3", 0.6184], ["Cl", "6g", 0.5, 0, 0], ["Cl", "6h", 0.8274, 0.6548, 0.25]], "relaxed_in": "r²SCAN+rVV10", "starting_structure": "a calculated one from the Materials Project", "slab": {"atoms": 60, "thickness_A": 16.2, "surface_cell": {"a": 7.04, "b": 13.72, "gamma": 75.1}}}, "values": {"mean_surface_energy_J_per_m2": 0.38, "ionisation_energy_eV": [6.35, 7.5], "electron_affinity_eV": [0.53, 1.68], "ionisation_energy_hse06_eV": [6.93, 8.09], "electron_affinity_hse06_eV": [0.48, 1.64], "filled_surface_states_above_valence_top_eV": 0.56, "empty_surface_states_below_conduction_bottom_eV": 0.39, "mean_tensile_surface_stress_averaged_over_directions_N_per_m": 0.1, "outer_atoms_move_out_from_slab_middle_A": [{"Rb": -0.37}, {"Cl": -0.03}]}, "ground_state": {"method": "r²SCAN+rVV10", "program": "dft", "energy_above_hull_meV_per_atom": 0, "magnetic_order": "none"}, "notes_on_the_results": {"notes": ["The lowest of the face's empty states lies only 0.92 eV under the lower of the two vacuum levels. If it's on that side, it may reach well outside the face.", "Another cut of this face gives 0.34 J/m², as the mean of its two sides."]}, "run_times": {"this_property": ["The learned potential PET-OMat, first guess at the structure, which DFT may not use (20 atoms): 14 s on 4 vCPUs (Intel Xeon).", "The learned potential PET-OMat, screening and relaxations of candidate slabs, 4 runs: from 1.8 min (at most 128 atoms, 1 face) to 9.1 min (at most 128 atoms, 13 faces) on 16 vCPUs (AMD EPYC), summing to 20 min.", "r²SCAN+rVV10 single point, 11 runs (cell with vacuum): from 23 s (40 atoms, 2 k-points) to 1.8 min (100 atoms, 6 k-points) on 16 vCPUs (Intel Xeon), summing to 7.9 min.", "r²SCAN+rVV10 single point, 11 runs: from 12 s (20 atoms, 30 k-points) to 1.8 min (40 atoms, 6 k-points, cell with vacuum) on 4 vCPUs, summing to 7.9 min.", "r²SCAN+rVV10 relaxation in a fixed cell, 3 runs (cell with vacuum): from 54 s (40 atoms, 6 k-points, 4 steps) to 68 s (60 atoms, 3 k-points, 5 steps) on 4 vCPUs, summing to 3.1 min.", "r²SCAN+rVV10 relaxation in a fixed cell, 7 runs (cell with vacuum): from 27 s (60 atoms, 6 k-points, 5 steps) to 89 s (100 atoms, 3 k-points, 6 steps) on 16 vCPUs, summing to 6.8 min.", "r²SCAN+rVV10 single point with band energies, 5 runs (cell with vacuum): from 70 s (60 atoms, 6 k-points, bands at 14 k-points) to 5.4 min (100 atoms, 6 k-points, bands at 14 k-points) on 16 vCPUs (Intel Xeon), summing to 13 min.", "r²SCAN+rVV10 single point with band energies (20 atoms, 18 k-points, bands at 1 k-point): 7 s on 4 vCPUs (AMD EPYC).", "HSE06 single point, 6 runs: from 19 s (20 atoms, 18 k-points) to 3.0 min (40 atoms, 4 k-points, cell with vacuum) on 16 vCPUs (Intel Xeon), summing to 9.2 min.", "Together these used 16 vCPU-hours.", "These runs were for 5 cuts of its faces together."]}}